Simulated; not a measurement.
{"formula": "FeGe", "space_group": "P6/mmm", "property": "relaxed structure and ground state", "method": {"name": "PBEsol", "program": "VASP 6.6.1", "in_general": "The crystal is relaxed with density functional theory in VASP, a plane-wave PAW code, using PBEsol, a GGA functional, with spin. DFT starts from a learned potential's guess (PET-MAD or PET-OMat) where that lies near the starting structure, and from the starting structure too where the guess goes far. A few collinear magnetic orders are tried wherever a moment survives, and the relaxation keeps the starting symmetry unless such an order lowers it. All this is at 0 K, for perfectly ordered crystals, without zero-point energy, spin–orbit coupling, a Hubbard U or long-range dispersion forces. VASP gives the energies, forces and stresses, and our own optimiser moves the atoms and the cell, with the stress corrected for the finite cutoff."}, "values": {"volume_Å3_per_atom": 13.82, "density_g_per_cm3": 7.72, "formation_energy_eV_per_atom": -0.179, "band_gap_eV": 0.0, "magnetic_order": "antiferromagnetic", "net_spin_moment_μB_per_formula_unit": 0.0, "largest_atomic_spin_moment_μB": 1.4}, "structure": {"cell": {"a": 4.899, "c": 3.988}, "sites": [["Fe", "3f", 0.5, 0, 0], ["Ge", "1a", 0, 0, 0], ["Ge", "2d", "1/3", "2/3", 0.5]], "relaxed_in": "PBEsol", "starting_structure": "a calculated one from the Materials Project", "before_relaxation": {"space_group": "P6/mmm", "cell": {"a": 4.998, "c": 4.116}, "sites": [["Fe", "3f", 0.5, 0, 0], ["Ge", "1a", 0, 0, 0], ["Ge", "2d", "1/3", "2/3", 0.5]]}}, "notes_on_the_results": {"notes": ["Relaxed FeGe: space group P6/mmm, 6 atoms in the primitive cell, 13.82 Å³ per atom, 7.72 g/cm³", "Neighbours: Fe has 6 Ge (4 at 2.44 and 2 at 2.45 Å) and 4 Fe at 2.45 Å. Ge1 has 6 Fe at 2.45 Å. Ge2 has 6 Fe at 2.44 Å and 3 Ge at 2.83 Å.", "Formation energy: −0.179 eV per atom, from hcp Fe (space group P6_3/mmc, antiferromagnetic in PBEsol, unlike the real metal; PBEsol puts this form 36 meV per atom lower than bcc Fe) and Ge (space group Fd-3m).", "Magnetism: antiferromagnetic, with no net moment. Spins are parallel out to 2.45 Å, and opposed in all of the Fe–Fe pairs at 3.99 Å and in none at 4.24 Å. The spins form alternating (001) layers, 4.0 Å apart. The moments within atomic spheres, whose radii are about 0.4 of each atom's shortest bond and so grow with it, are Fe ±1.40, Ge1 ±0.07 μB.", "This is the lowest state found from 14 collinear starts. On the structure relaxed from parallel spins, rougher runs with fewer k-points give the states these energies in meV per Fe, by the share of Fe–Fe pairs that are opposed: this order (none at 2.45 Å and all at 3.98 Å), −10.6; parallel, 0; 1/3 at 2.45 Å and all at 3.98 Å, +77; 1/3 at 2.45 Å and none at 3.98 Å, +81. With each relaxed and with the full k-points, this state lies 8.7 meV per Fe below parallel spins. The list leaves out further states, from +118 up.", "Band gap (PBEsol): none, so it is a metal. The density of states at the Fermi level, averaged over about 0.1 eV, is 0.74 per eV per atom."]}, "run_times": {"this_calculation": ["VASP, PBEsol single point, 19 runs: from 25 s (6 atoms, 392 k-points, light settings) to 20 min (12 atoms, 196 k-points, spin-polarised, light settings) on 16 vCPUs, summing to 61 min.", "The learned potential PET-OMat, finite-difference Hessian to precondition DFT's relaxation, 5 runs: from 9 s (6 atoms) to 11 s (12 atoms) on 4 vCPUs (AMD EPYC), summing to 49 s.", "VASP, PBEsol relaxation, 5 runs (spin-polarised): from 1.8 min (6 atoms, 288 k-points, 3 steps) to 17 min (12 atoms, 144 k-points, 3 steps) on 16 vCPUs, summing to 38 min.", "VASP, PBEsol single point with band energies (12 atoms, 320 k-points, bands at 88 k-points, spin-polarised): 11 min on 16 vCPUs (AMD EPYC).", "Together these used 29 vCPU-hours."]}}